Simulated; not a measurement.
{"formula": "Na4LaAc3Te8", "space_group": "R-3m", "property": "Bader charges", "method": {"name": "r²SCAN+rVV10, with Bader's analysis of the density", "program": "our DFT code", "known_error": "In our tests on over 100 crystals, our DFT code's and VASP's mean charges of an element differed by 0.01 e in the median, and by about 0.3 e at most, in perchlorates, where our DFT code's match a calculation with all the electrons."}, "notes": ["A Bader charge is not an oxidation state: in a salt it's usually smaller, and in an alloy it also counts how the atoms share the space.", "Our own script averages the atoms' charges, and gives any maximum of the density on a bond between two like atoms of a non-metal or metalloid to those atoms.", "The values leave out spin–orbit coupling.", "The remaining notes are on the crystal's structure and ground state.", "The gap in r²SCAN+rVV10 is typically 20 to 30% too narrow, by our tests.", "With spin–orbit coupling a gap in r²SCAN+rVV10 is usually too narrow, so it needn't be nearer the real one than the gap without."], "structure": {"cell": {"a": 9.432, "c": 22.287}, "sites": [["Na", "3a", 0, 0, 0], ["Na", "9e", 0.5, 0, 0], ["La", "3b", 0, 0, 0.5], ["Ac", "9d", 0.5, 0, 0.5], ["Te", "6c", 0, 0, 0.2516], ["Te", "18h", 0.1634, 0.8366, 0.5834]], "relaxed_in": "r²SCAN+rVV10", "starting_structure": "a calculated one from the Alexandria database"}, "values": {"mean_charges_e": {"Na": 0.86, "La": 1.77, "Ac": 1.91, "Te": -1.37}, "mean_basin_volumes_Å3": {"Na": 10.5, "La": 23.9, "Ac": 27.3, "Te": 53.1}}, "ground_state": {"method": "r²SCAN+rVV10", "program": "our DFT code", "energy_above_hull_meV_per_atom": 2, "magnetic_order": "none"}, "run_times": {"this_property": ["Our DFT code, r²SCAN+rVV10 single point with Bader charges (16 atoms, 4×4×4 k-mesh): 1.7 min on 4 vCPUs (Intel Xeon)."]}}